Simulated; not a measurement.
{"formula": "La2IrAgZn", "space_group": "P2_1/m", "property": "Bader charges", "method": {"name": "r²SCAN, with Bader's analysis of the density", "program": "our DFT code", "known_error": "In our tests on over 100 crystals, our DFT code's and VASP's mean charges of an element differed by 0.01 e in the median, and by about 0.3 e at most, in perchlorates, where our DFT code's match a calculation with all the electrons."}, "notes": ["A Bader charge is not an oxidation state: in a salt it's usually smaller, and in an alloy it also counts how the atoms share the space.", "Our own script averages the atoms' charges, and gives any maximum of the density on a bond between two like atoms of a non-metal or metalloid to those atoms.", "Electrons between the atoms, as in an electride, count as an atom's unless the density has a maximum there.", "The values leave out spin–orbit coupling."], "values": {"mean_charges_e": {"La": 1.36, "Ir": -1.56, "Ag": -1.06, "Zn": -0.09}, "mean_basin_volumes_Å3": {"La": 24.4, "Ir": 26.7, "Ag": 29.9, "Zn": 18.3}}, "structure": {"cell": {"a": 7.728, "b": 4.34, "c": 7.829, "beta": 109.48}, "sites": [["La", "2e", 0.1309, 0.25, 0.3507], ["La", "2e", 0.2767, 0.25, 0.9573], ["Ir", "2e", 0.8697, 0.25, 0.8926], ["Ag", "2e", 0.6592, 0.25, 0.3405], ["Zn", "2e", 0.5487, 0.25, 0.661]], "relaxed_in": "r²SCAN", "starting_structure": "a calculated one from the Alexandria database"}, "ground_state": {"method": "r²SCAN", "program": "our DFT code", "energy_above_hull_meV_per_atom": 35, "magnetic_order": "none"}, "run_times": {"this_property": ["Our DFT code, r²SCAN single point with Bader charges (10 atoms, 384 k-points): 24 s on 16 vCPUs (AMD EPYC)."]}}